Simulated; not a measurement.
{"series": "Capture at the levels of B_Ge–N_Ge in germanium", "what_changes": "the charge", "about": "These values are gathered from the members' own records, and the series may have further members that aren't given here. A pair of members is compared in the methods that have both. The methods disagree on it if two put it in opposite orders, each by more than any stated margin, and it's otherwise too close to tell if one is within that margin. Signs are counted likewise. A percentage is null where the mean size is within the margin. Agreement between methods doesn't show that they're right.", "quantities": [{"quantity": "the level above the valence band, in eV", "methods_and_checks": ["DFT, in supercells of 120 to 224 sites, with the screened hybrid HSE06, r²SCAN with 1/ε∞ of exact exchange (DD-r²SCAN), the middle-range hybrid HISS and plain r²SCAN. Each has its own band edges and its own curves, along the line between the two charges' minima. A small v is a vacancy. HSE06's levels passed their lab check, missing 55 measured ones, mostly in Si, Ge and GaN, by 0.13 eV on average (10% of the gap), while HISS's and r²SCAN's failed it. HSE06's differences within a host missed by 0.14 eV, nearly their own mean size, its only three in oxides were about 0.4 eV too shallow, and no gate oxide or silicon nitride was checked."], "members": [{"member": "(0/-1)", "note": "Its own record has further notes.", "HSE06": 0.6, "HISS": 0.78, "r²SCAN": 0.35}, {"member": "(-2/-3)", "note": "-2 is never the stable charge. Its own record has further notes. In B_Ge–N_Ge(-3), N has left its site. Its -2 is a form that was reached from a neighbouring charge, 0.16 eV (20% of the gap) under the search's, and other members may have such a form uncounted. It's outside the gap in r²SCAN.", "HSE06": 0.65, "DD-r²SCAN": 0.61, "HISS": 0.85}]}, {"quantity": "the mean of the two charges' relaxation energies, in eV", "methods_and_checks": ["DFT, in supercells of 120 to 224 sites, with the screened hybrid HSE06, r²SCAN with 1/ε∞ of exact exchange (DD-r²SCAN), the middle-range hybrid HISS and plain r²SCAN. Each has its own band edges and its own curves, along the line between the two charges' minima. A small v is a vacancy. These missed their lab check: 20 in HSE06, mostly in GaN, were too large by 0.17 eV on average (53% of their mean), as an offset and not a factor, though changes within a host were good to 28%."], "members": [{"member": "(0/-1)", "note": "Its own record has further notes."}, {"member": "(-2/-3)", "note": "-2 is never the stable charge. Its own record has further notes. In B_Ge–N_Ge(-3), N has left its site. Its -2 is a form that was reached from a neighbouring charge, 0.16 eV (20% of the gap) under the search's, and other members may have such a form uncounted."}]}, {"quantity": "the classical barrier to capturing an electron, in eV, where the level is in the gap and the curves give one under 2.5", "methods_and_checks": ["DFT, in supercells of 120 to 224 sites, with the screened hybrid HSE06, r²SCAN with 1/ε∞ of exact exchange (DD-r²SCAN), the middle-range hybrid HISS and plain r²SCAN. Each has its own band edges and its own curves, along the line between the two charges' minima. A small v is a vacancy. These missed their lab check: half of 16 in HSE06 were 0.12 to 2.3 eV where the measured activation energy is under 0.09, so a high one doesn't show that the real capture is slow."], "members": [{"member": "(0/-1)", "note": "Its own record has further notes. HSE06's and r²SCAN's rest on an extended curve.", "r²SCAN": 0.03}, {"member": "(-2/-3)", "note": "-2 is never the stable charge. Its own record has further notes. In B_Ge–N_Ge(-3), N has left its site. Its -2 is a form that was reached from a neighbouring charge, 0.16 eV (20% of the gap) under the search's, and other members may have such a form uncounted. HSE06's rests on an extended curve.", "HSE06": 0.0, "DD-r²SCAN": 0.0, "HISS": 0.03}]}, {"quantity": "the classical barrier to capturing a hole, in eV, where the level is in the gap and the curves give one under 2.5", "methods_and_checks": ["DFT, in supercells of 120 to 224 sites, with the screened hybrid HSE06, r²SCAN with 1/ε∞ of exact exchange (DD-r²SCAN), the middle-range hybrid HISS and plain r²SCAN. Each has its own band edges and its own curves, along the line between the two charges' minima. A small v is a vacancy. These missed their lab check: half of 16 in HSE06 were 0.12 to 2.3 eV where the measured activation energy is under 0.09, so a high one doesn't show that the real capture is slow."], "members": [{"member": "(0/-1)", "note": "Its own record has further notes. HSE06's, DD-r²SCAN's, HISS's and r²SCAN's rest on an extended curve."}, {"member": "(-2/-3)", "note": "-2 is never the stable charge. Its own record has further notes. In B_Ge–N_Ge(-3), N has left its site. Its -2 is a form that was reached from a neighbouring charge, 0.16 eV (20% of the gap) under the search's, and other members may have such a form uncounted. HSE06's and HISS's rest on an extended curve."}]}]}